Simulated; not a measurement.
{"formula": "Ag2SeF6", "space_group": "C2/m", "property": "elastic stiffness", "method": {"name": "r²SCAN, from the stresses under small strains with the atoms relaxed, at 0 K", "program": "dft", "known_error": "In our tests of r²SCAN on semiconductors and insulators without moments, the bulk modulus was typically 6% from the measured one (167 crystals), and the shear modulus 4%, mostly too high (57)."}, "notes": ["The remaining notes are on the crystal's structure and ground state.", "r²SCAN puts Cu's and Ag's filled d levels too high, so such a compound's gap is typically 1 to 2 eV too narrow, and can close."], "caution": "Some of these results are doubtful; see the notes after them.", "values": {"bulk_modulus_GPa": null, "shear_modulus_GPa": null, "young_modulus_GPa": null, "poisson_ratio": null, "elastically_stable": null, "elastic_constants_GPa": null, "density_g_per_cm3": 5.17}, "structure": {"cell": {"a": 6.747, "b": 7.323, "c": 5.803, "beta": 113.77}, "sites": [["Ag", "4i", 0.3525, 0, 0.6293], ["Se", "2a", 0, 0, 0], ["F", "4i", 0.2938, 0, 0.0199], ["F", "8j", 0.0867, 0.1786, 0.2724]], "relaxed_in": "r²SCAN", "starting_structure": "a calculated one from the Alexandria database"}, "ground_state": {"method": "r²SCAN", "program": "dft", "energy_above_hull_meV_per_atom": 56, "magnetic_order": "none"}, "notes_on_the_results": {"notes": ["A strain of about 1% moves atoms by up to 0.25 Å, too far for the stresses to be taken as linear in it, so there are no reliable elastic constants. The crystal is very soft along that motion, or unstable. Atoms of the site F1, counting that element's sites in the structure's order, move furthest, one of them roughly along b, under the strain ε₂ = −1%, ε₄ = +1.5% (x along a and y in the plane of a and b).", "A linear fit to the stresses all the same gives, in GPa, C₁₁ = 45.4, C₁₂ = 16.0, C₁₃ = 41.4, C₂₂ = 81.8, C₂₃ = 39.1, C₃₃ = 95.2, C₄₄ = −10.2, C₅₅ = 12.4, C₆₆ = 6.6, C₁₅ = 6.1, C₂₅ = 10.2, C₃₅ = 23.5, C₄₆ = 9.4 (atoms relaxed under strains of about 1%, x along a and y in the plane of a and b). By those the crystal would be mechanically unstable, but such a fit can't show that it is. These numbers may be far off, and don't count as results."]}, "run_times": {"this_property": ["r²SCAN relaxation in a fixed cell for the elastic constants, 8 runs (9 atoms, 160 k-points): from 6 s (4 steps) to 24 s (5 steps) on 16 vCPUs (AMD EPYC), summing to 1.8 min."]}}